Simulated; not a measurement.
{"formula": "Ag5F8", "space_group": "C2/m", "property": "band gap", "method": {"name": "HSE06, without phonons or spin–orbit coupling", "program": "dft", "known_error": "In our tests HSE06 and r²SCAN disagreed on which magnets are half-metals, as on Co₂MnSi and Co₂FeSi, and we have no test of one spin's gap against measurement."}, "notes": ["HSE06 exaggerates a metal's splitting of the spins, and can make a half-metal of one that really has no such gap, or no moments.", "The calculation keeps the crystal's symmetry, so it could miss a gap that needs orbitals or charges to order, or atoms to pair.", "The remaining notes are on the crystal's structure and ground state.", "Without a U, r²SCAN can turn an insulating oxide or halide with moments into a metal.", "r²SCAN can give a metal moments that are too large, or that the real one lacks, and can choose the wrong order."], "caution": "The crystal's structure or ground state is in some doubt; see the notes after the results.", "values": {"band_gap_eV": 0.0, "gap_of_one_spin_eV": 2.7, "sizes_of_the_largest_moments_within_atomic_spheres_μB": {"Ag": 0.56, "F": 0.14}}, "structure": {"cell": {"a": 9.536, "b": 7.139, "c": 7.922, "beta": 132.01}, "sites": [["Ag", "2a", 0, 0, 0], ["Ag", "4h", 0, 0.2364, 0.5], ["Ag", "4i", 0.4184, 0, 0.0947], ["F", "4i", 0.205, 0, 0.6801], ["F", "4i", 0.3366, 0, 0.3155], ["F", "8j", 0.0498, 0.2052, 0.8643]], "relaxed_in": "r²SCAN", "starting_structure": "a calculated one from the Alexandria database"}, "ground_state": {"method": "r²SCAN", "program": "dft", "energy_above_hull_meV_per_atom": 55, "band_gap_eV": 0.0, "magnetic_order": "ferrimagnetic", "kind_of_order_is_decided_in_this_method": false}, "notes_on_the_results": {"notes": ["The bands touch, cross or nearly do, so any gap is under 0.05 eV.", "The band edges aren't followed once the gap has closed, so how far the bands overlap or have crossed is unknown.", "It is a half-metal in HSE06: the majority spin has a gap of 2.70 eV, with the Fermi level about 1.0 eV above the gap's lower edge.", "In r²SCAN it is a half-metal too.", "The remaining notes are on the crystal's structure and ground state.", "The crystal's relaxation moved far from the starting structure.", "Started from a learned potential's guess instead, DFT relaxes the crystal into another form, with space group C2/m and 14.94 Å³ per atom, which is 21 meV per atom lower, and which the energy above the hull doesn't count.", "The magnetic order is undecided, since the lowest states are too close to rank with confidence."]}, "run_times": {"this_property": ["HSE06 single point with band energies, 2 runs (13 atoms, 80 k-points, bands at 11 k-points, spin-polarised): 6.7 to 12 min each on 16 vCPUs (AMD EPYC).", "PBEsol+U single point, 2 runs (13 atoms, 16 k-points, spin-polarised): 7 to 9 s each on 4 vCPUs (AMD EPYC).", "PBEsol+U search for the lowest filling of the orbitals (13 atoms, 16 k-points, spin-polarised, light settings): 6 s on 4 vCPUs (AMD EPYC).", "Together these used 5.1 vCPU-hours."]}}